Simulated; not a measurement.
{"formula": "Nb4AlC3", "space_group": "P6_3/mmc", "property": "the elastic constants, and the bulk, shear and Young's moduli", "method": {"name": "small strains, starting from the crystal as relaxed in PBEsol", "program": "our DFT code", "run_in": "PBEsol", "as_run": ["Our DFT code strained the relaxed crystal, in PBEsol."], "in_general": "The cell is strained slightly along each independent direction, its atoms are relaxed, and the elastic constants are read from the stresses, in the ground state's own method and magnetic order. The moduli are Hill's means for a dense polycrystal at 0 K. They say how a perfect crystal gives at first, and nothing of when it yields or breaks. Our DFT code, VASP or ABINIT gives the forces and stresses, and our own scripts fit the constants to them. Outside our DFT code they also relax the atoms, and they correct VASP's stress for its cutoff."}, "notes": ["Our DFT code strained the relaxed crystal, in PBEsol."], "caution": "Some of these results are doubtful; see the notes after them.", "values": {"bulk_modulus_in_GPa": 230, "shear_modulus_in_GPa": 156, "Young's_modulus_in_GPa": 381}, "structure": {"cell": {"a": 3.121, "c": 24.132}, "sites": [["Nb", "4e", 0, 0, 0.1568], ["Nb", "4f", "1/3", "2/3", 0.0551], ["Al", "2c", "1/3", "2/3", 0.25], ["C", "2a", 0, 0, 0], ["C", "4f", "1/3", "2/3", 0.6083]], "relaxed_in": "PBEsol", "starting_structure": "a calculated one from the Materials Project"}, "notes_on_the_results": {"notes": ["Elastic constants in GPa (atoms relaxed under strains of about 2%, x along a and y in the plane of a and b): C₁₁ = 450, C₁₂ = 132, C₁₃ = 138, C₃₃ = 363, C₄₄ = 170.", "A polycrystal, by Hill's mean: bulk modulus 230 GPa, shear modulus 156 GPa, Young's modulus 381 GPa, Poisson's ratio 0.22.", "A strain moves atoms by up to 0.07 Å, so a constant may depend on the strain's size."]}, "run_times": {"this_calculation": ["Our DFT code, PBEsol relaxation in a fixed cell for the elastic constants, 5 runs (16 atoms, 1,452 k-points): from 11 s (4 steps) to 2.8 min (5 steps) on 16 vCPUs, summing to 6.6 min.", "Our DFT code, PBEsol single point for the elastic constants (16 atoms, 1,452 k-points): 6 s on 16 vCPUs (AMD EPYC).", "Together these used 1.8 vCPU-hours."]}}